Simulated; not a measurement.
{"formula": "Th2TiN4", "space_group": "Cmce", "property": "electric field gradients and quadrupole couplings", "method": {"name": "r²SCAN", "program": "dft", "known_error": "In our tests on 74 crystals, 83 quadrupole couplings of various elements lay typically 10% from the measured ones, and within 25% four times in five, though small ones can be far off."}, "notes": ["The gradients are for atoms at rest. Vzz is the tensor's principal value of largest size. A coupling is the size of eQVzz/h, for the isotope's tabulated quadrupole moment Q (Stone, IAEA, INDC(NDS)-0833, 2021). A site's number counts its element's sites in the structure's order.", "Spin–orbit coupling is left out, which can move the gradients at and beside Th. In our tests it moved some heavy elements' by next to nothing, and Bi's in Bi₂Se₃ by over half.", "We haven't compared a gradient at Th with measurement, so the known error doesn't cover it."], "caution": "Some of these results are doubtful; see the notes after them.", "structure": {"cell": {"a": 5.552, "b": 12.429, "c": 5.642}, "sites": [["Th", "8f", 0, 0.141, 0.4872], ["Ti", "4a", 0, 0, 0], ["N", "8e", 0.25, 0.4837, 0.25], ["N", "8f", 0, 0.1746, 0.0609]], "relaxed_in": "r²SCAN", "starting_structure": "a calculated one from the Alexandria database"}, "values": {"sites": {"Th": {"Vzz_1e21_V_per_m2": -36.4, "asymmetry": 0.12, "isotope": "229Th", "quadrupole_coupling_size_MHz": 2741, "highest_NQR_line_MHz": 820}, "Ti": {"Vzz_1e21_V_per_m2": 8.46, "asymmetry": 0.09, "isotope": "49Ti", "quadrupole_coupling_size_MHz": 50.5, "highest_NQR_line_MHz": 10.8}, "N1": {"Vzz_1e21_V_per_m2": -2.36, "asymmetry": 0.4, "Vzz_axis": "towards a neighbouring Ti", "isotope": "14N", "quadrupole_coupling_size_MHz": 1.16, "highest_NQR_line_MHz": 0.989}, "N2": {"Vzz_1e21_V_per_m2": -1.9, "asymmetry": 0.96, "Vzz_axis": "towards a neighbouring Th", "isotope": "14N", "quadrupole_coupling_size_MHz": 0.938, "highest_NQR_line_MHz": 0.928}}}, "ground_state": {"method": "r²SCAN", "program": "dft", "energy_above_hull_meV_per_atom": 0, "magnetic_order": "none"}, "notes_on_the_results": {"notes": ["By Löwdin's projections, N1's p orbital along the axis of Vzz holds 1.45 electrons, and the two across it 1.37 each on average; N2's p orbital along the axis of Vzz holds 1.40 electrons, and the two across it 1.37 each on average. These counts move charge from anions to cations, so they compare only between sites with like neighbours, and to about 0.03 electron. In our tests an imbalance of under 0.2 electron followed the gradient poorly.", "Where the asymmetry is near 1, Vzz's sign and axis say little.", "The remaining notes are on the crystal's structure and ground state.", "At its size, the gap in r²SCAN is typically 20 to 40% too narrow, by our tests, and can be under half the real one."]}, "run_times": {"this_property": ["r²SCAN single point with electric field gradients (14 atoms, 200 k-points): 23 s on 4 vCPUs (Intel Xeon).", "r²SCAN single point (14 atoms, 200 k-points): 32 s on 4 vCPUs (Intel Xeon).", "Together these used 3.7 vCPU-minutes."]}}